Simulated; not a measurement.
{"formula": "AgInSe2", "space_group": "P3m1", "property": "surface energy and work function", "of": {"face": "(0 0 0 1)", "terminations": ["Ag, with Se at 0.67 Å beneath it as cut", "Se, with In at 1.11 Å beneath it as cut"]}, "method": {"name": "r²SCAN+rVV10 on a slab", "program": "dft", "known_error": "In our r²SCAN tests, work functions were 0.2 eV too low on average and up to 0.7 (37 faces of 16 crystals), and five elements' mean surface energies within 21% of measurement; compounds' are untested."}, "notes": ["The surface stress is rough: in our test on one face of a metal, it went from 0.8 to 1.9 N/m with the mesh and the thickness.", "The cut breaks 6.3 Ag–Se (2.72 Å) bonds per nm², for the two new faces together.", "The slab's two sides differ, so its energy and stress are their means, and any pair of numbers is in the order of the terminations.", "The slab is bare and stoichiometric. A learned potential (PET-OMat) chose its cut and starting positions, from which r²SCAN+rVV10 relaxed it, with its middle held. A reconstruction may have been missed, and no other thickness was tried.", "The remaining notes are on the crystal's structure and ground state.", "r²SCAN+rVV10 puts Cu's and Ag's filled d levels too high, so such a compound's gap is typically 0.6 to 1.1 eV too narrow, and can close."], "caution": "Some of these results are doubtful; see the notes after them.", "values": {"mean_surface_energy_J_per_m2": 0.25, "work_function_eV": [4.18, 4.77], "mean_tensile_surface_stress_averaged_over_directions_N_per_m": -0.4, "outer_atoms_move_out_from_slab_middle_A": [{"Ag": -0.43}, {"Se": 0.0}]}, "structure": {"cell": {"a": 4.288, "c": 7.001}, "sites": [["Ag", "1a", 0, 0, 0], ["In", "1b", "1/3", "2/3", 0.4533], ["Se", "1a", 0, 0, 0.6114], ["Se", "1b", "1/3", "2/3", 0.0952]], "relaxed_in": "r²SCAN+rVV10", "starting_structure": "a calculated one from the Alexandria database", "slab": {"atoms": 8, "thickness_A": 14.0, "surface_cell": {"a": 4.29, "b": 4.29, "gamma": 120.0}}}, "ground_state": {"method": "r²SCAN+rVV10", "program": "dft", "energy_above_hull_meV_per_atom": 94, "magnetic_order": "none"}, "notes_on_the_results": {"notes": ["The atoms of so soft a crystal can stay where the learned potential left them, with forces under the limit, so the outer atoms' moves are unsure.", "The remaining notes are on the crystal's structure and ground state.", "The crystal lies 94 meV per atom above another structure of this formula, a measured one (COD 1509409) in space group I-42d."]}, "run_times": {"this_property": ["The learned potential PET-OMat, first guess at the structure, which DFT may not use (4 atoms): 12 s on 4 vCPUs (Intel Xeon).", "The learned potential PET-OMat, screening and relaxations of candidate slabs, 3 runs (at most 112 atoms): from 23 s (1 face) to 2.3 min (12 faces) on 16 vCPUs (AMD EPYC), summing to 3.8 min.", "r²SCAN+rVV10 relaxation in a fixed cell, 3 runs (cell with vacuum): from 16 s (8 atoms, 81 k-points, 4 steps) to 2.4 min (32 atoms, 30 k-points, 7 steps) on 16 vCPUs (Intel Xeon), summing to 4.5 min.", "r²SCAN+rVV10 single point, 3 runs: from 25 s (8 atoms, 169 k-points, cell with vacuum) to 3.5 min (4 atoms, 1,984 k-points) on 4 vCPUs (Intel Xeon), summing to 4.7 min.", "r²SCAN+rVV10 single point, 3 runs: from 65 s (8 atoms, 1,008 k-points) to 2.0 min (28 atoms, 64 k-points, cell with vacuum) on 16 vCPUs (Intel Xeon), summing to 4.9 min.", "Together these used 3.8 vCPU-hours.", "These runs were for 3 cuts of its faces together."]}}